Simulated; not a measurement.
{"material": "amorphous Hf₅₅Ti₄₅ oxide", "family": "amorphous high-κ oxides", "design": {"base": "Ti", "second": "Hf", "second_percent": 55, "third": null, "third_percent": 0, "fourth": null, "fourth_percent": 0, "nitrogen": 0}, "nominal_atomic_percent": {"Hf": 18.33, "O": 66.67, "Ti": 15.0}, "method": "The learned potential PET-MAD-S 1.6 cooled 6 melts of about 100 atoms (starting temperature 3800 to 4400 K) at 84 to 96 K/ps, with its pressure corrected to DFT's, to 45% of their starting temperature, and then to 300 K in a few ps. r²SCAN+rVV10 then relaxed each glass's atoms and volume at 0 K. Springs kept the hot anions from pairing. So fast a quench leaves more disorder than a real glass has, and the composition may really crystallise or unmix. VASP then calculated the cells in r²SCAN+rVV10 at one k-point, without spin. A learned potential proposes how the ions follow a strain or a field, and directions in which it slides are pinned. That can leave one cell's modulus a fifth too high. The moduli are Voigt's averages, an upper bound. Neighbours are counted within 1.32 times the cation's usual distance to its three nearest anions, and their means are over the cations. The mean bond length averages each kind of bond's median. The formation energy is from the elements' crystals and molecules, with no correction. The electrons' responses are plain r²SCAN's. The spectrum is of independent electrons on a finer mesh, with the empty bands raised by HSE06's shift. Tauc's line is fitted where α is 30,000 to 200,000 per cm, and no gap is given where it ends well below the cells' lowest transitions. The index is at 633 nm, from ε∞ in a finite field, with that spectrum's dispersion.", "check_against_measurements": {"summary": "Against measurements on dense films and bulk glasses of oxides and oxynitrides, this method's mean error, and its root-mean-square error in a change, were: density 1% low and 5% (45 cases); Young's modulus 18% low and 21% (29 cases); index 1% high and 3% (34 cases); dielectric constant κ 3% low and 37% (76 cases); Tauc gap 13% low and 23% (31 cases, and 1 with no value). Over amorphous materials of all sorts, they were 1% high and 2% for 50 bond lengths, and 1% high and 13% for 53 coordination numbers. No formation energy or thermal conductivity was compared.", "properties": {"density": {"bar": "met", "least_change_taken_as_resolved": "12%"}, "Young's modulus": {"bar": "missed, with an error in a change of 21% (23% among films), against a bar of 11% and 64% for predicting no change", "least_change_taken_as_resolved": "26%"}, "refractive index": {"bar": "missed, with an error in a change of 4.1% among films, against a bar of 3.5% and 19% for predicting no change", "least_change_taken_as_resolved": "7%"}, "dielectric constant κ": {"bar": "missed, with an error in a change of 37% (45% among films), against a bar of 15% and 90% for predicting no change", "least_change_taken_as_resolved": "57%"}, "Tauc gap": {"bar": "missed, with an error in a change of 23%, against a bar of 9% and 39% for predicting no change", "least_change_taken_as_resolved": "26%"}, "mean bond length": {"bar": "missed, with an error in a change of 2.7% among films, against a bar of 2% and 22% for predicting no change", "least_change_taken_as_resolved": "4%"}, "mean coordination number": {"bar": "missed, with an error in a change of 13% (15% among films), against a bar of 10% and 69% for predicting no change", "least_change_taken_as_resolved": "17%"}}}, "density_g_per_cm3": {"mean": 7.104, "standard_error": 0.07, "cells": 6}, "youngs_modulus_gpa": {"mean": 129.618, "standard_error": 5.19, "cells": 6}, "refractive_index": {"mean": 2.229, "standard_error": 0.019, "cells": 4}, "static_dielectric_constant": {"mean": 23.25, "standard_error": 1.403, "cells": 4}, "tauc_gap_ev": {"mean": 4.239, "standard_error": 0.044, "cells": 4}, "mean_coordination": {"mean": 6.01, "standard_error": 0.047, "cells": 6}, "mean_bond_length_angstrom": {"mean": 2.032, "standard_error": 0.002, "cells": 6}, "formation_energy_ev_per_atom": {"mean": -3.538, "standard_error": 0.005, "cells": 6}, "neighbours": {"Hf": {"O": {"number": 6.536, "median_distance_angstrom": 2.103}}, "O": {"Hf": {"number": 1.798, "median_distance_angstrom": 2.103}, "Ti": {"number": 1.208, "median_distance_angstrom": 1.927}}, "Ti": {"O": {"number": 5.367, "median_distance_angstrom": 1.927}}}, "spectrum": {"note": "Near and below the gap it includes the defect states that so fast a quench leaves.", "photon_energy_ev": [3.2, 3.7, 4.2, 4.7, 5.2, 5.7, 6.2, 6.7, 7.2], "epsilon_2": [0.0, 0.0, 0.036, 0.535, 2.057, 3.654, 4.205, 4.302, 4.614]}, "notes_on_the_results": {"remarks": ["HSE06's highest filled and lowest empty levels at Γ, which may be a defect's, lie 4.17, 4.02, 4.05, 4.36 eV apart in the cells. It puts the six levels on each side of the gap 1.21 eV further apart, on average, than r²SCAN does.", "Tauc's line is fitted to the cells' mean r²SCAN spectrum of independent electrons, raised by that much, where α is 30,000 to 200,000 cm⁻¹. α first reaches 10,000 cm⁻¹ at 4.40 eV and 100,000 cm⁻¹ at 4.95 eV.", "The cells' own indices are 2.208, 2.191, 2.241, 2.275, and those cells' mean density is 7.126 g/cm³."]}, "run_times": ["melt and quench on the learned potential PET-MAD-S 1.6, 6 runs (99 to 102 atoms): 3,570 to 4,562 s each on 4 vCPUs (Intel Xeon).", "r²SCAN+rVV10 relaxation in VASP, 6 runs (99 to 102 atoms): 317 to 2,725 s each on 16 vCPUs (AMD EPYC, Intel Xeon).", "r²SCAN response to a field in VASP, 4 runs (99 to 102 atoms): 987 to 2,103 s each on 16 vCPUs (AMD EPYC, Intel Xeon).", "r²SCAN+rVV10 force constants in VASP, 4 runs (99 to 102 atoms): 640 to 1,059 s each on 16 vCPUs (AMD EPYC, Intel Xeon).", "r²SCAN+rVV10 elastic constants in VASP, 6 runs (99 to 102 atoms): 1,147 to 4,251 s each on 16 vCPUs (AMD EPYC, Intel Xeon).", "HSE06 levels in VASP, 4 runs (99 to 102 atoms): 198 to 263 s each on 16 vCPUs (AMD EPYC, Intel Xeon).", "r²SCAN optical spectrum in VASP, 4 runs (99 to 102 atoms): 755 to 1,145 s each on 16 vCPUs (AMD EPYC, Intel Xeon)."]}